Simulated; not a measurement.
{"formula": "MgSO4·H2O", "space_group": "C2/c", "property": "refractive index and optical absorption", "method": {"name": "r²SCAN by independent particles, moved to HSE06's gap, without excitons, local fields, phonons or spin–orbit coupling", "program": "dft", "known_error": "In our tests on 54 crystals with direct gaps over 1.2 eV, it missed the refractive index measured below the gap by 3% on average, while Abbe numbers were about a quarter too high, and absorption near the edge was often only half the measured."}, "notes": ["The onsets share the error of HSE06's gap. In our tests on 19 crystals other than halides to which it gave over 6 eV, HSE06 missed the measured gap, mostly an edge of absorption, by 0.65 eV on average, and was usually too narrow.", "The remaining notes are on the crystal's structure and ground state.", "The gap in r²SCAN is typically 20 to 30% too narrow, by our tests."], "values": {"refractive_index_at_long_wavelengths": 1.56, "electronic_permittivity": 2.42, "refractive_index_at_589_nm": 1.56, "refractive_index_at_589_nm_by_polarisation": {"at 43° from c": 1.54, "along b": 1.55, "at 17° from a": 1.6}, "birefringence_at_long_wavelengths": 0.052, "birefringence_at_589_nm": 0.053, "abbe_number": 92, "onset_of_direct_absorption_at_1_per_μm_eV": 8.97, "onset_above_band_gap_eV": 1.3, "onset_of_direct_absorption_at_10_per_μm_eV": 9.7, "direct_absorption_at_589_nm_per_μm": 0, "efficiency_of_an_ideal_solar_cell_0.5_μm_thick_by_direct_absorption_percent": 0.0}, "measured": ["Measured: refractive index 1.53 (kieserite, at 589 nm, single value).", "Measured: refractive index 1.53 (kieserite, at 589 nm, anisotropic crystal).", "Measured: refractive index 1.523 (monoclinic, single value listed).", "Measured: size of the birefringence 0.064 (kieserite, at 589 nm, gamma minus alpha).", "Measured: size of the birefringence 0.064 (kieserite, single crystal, n_gamma - n_alpha, no detectable change up to about 40 deg below decomposition).", "Measured: size of the birefringence 0.064 (kieserite, at 589 nm)."], "structure": {"cell": {"a": 6.783, "b": 7.775, "c": 7.507, "beta": 116.09}, "sites": [["Mg", "4c", 0.25, 0.25, 0], ["H", "8f", 0.0875, 0.0439, 0.7057], ["S", "4e", 0, 0.4113, 0.25], ["O", "4e", 0, 0.8812, 0.25], ["O", "8f", 0.0259, 0.3037, 0.1013], ["O", "8f", 0.1972, 0.477, 0.8466]], "relaxed_in": "r²SCAN", "starting_structure": "a measured one from the Crystallography Open Database"}, "ground_state": {"method": "r²SCAN", "program": "dft", "energy_above_hull_meV_per_atom": 0, "magnetic_order": "none"}, "notes_on_the_results": {"notes": ["Every transition is moved up by 1.22 eV, which makes the least direct gap 7.67 eV, as in HSE06. That is also its band gap.", "The transition across r²SCAN's least direct gap, at Γ, is forbidden or nearly so: its Kane energy 2|p|²/m is under 0.01 eV. The first transition at that point whose mean Kane energy is 1 eV or more lies 1.65 eV higher.", "Direct absorption that is under 1 per μm, but can still matter in a thick piece, begins at the least direct gap of 7.67 eV.", "Some polarisation reaches 1 per μm at 8.88 eV, and at 9.08 eV all of them do, a spread of 0.20 eV. The first polarisation lies at 5° from a and the last perpendicular to the ab plane, 87° apart.", "Up to 15 eV, the mean ε₂, smoothed, has peaks of 3.3 at 11.5 eV and 3.0 at 14.1 eV."]}, "run_times": {"this_property": ["HSE06 single point with band energies (18 atoms, 30 k-points, bands at 4 k-points): 14 s on 16 vCPUs (AMD EPYC).", "r²SCAN single point with independent-particle optics, 2 runs (18 atoms, 96 k-points): 12 s (1 k-point for the optics, 32 empty bands) and 2.4 min (47 empty bands) on 4 vCPUs (AMD EPYC).", "Together these used 14 vCPU-minutes."]}}